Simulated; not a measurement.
{"formula": "Ba2Si5N8", "space_group": "Pmn2_1", "property": "point defect", "of": {"defect": "Al on Si's site", "site": ["Si", "4b", 0.2493, 0.6639, 0.1887]}, "method": {"name": "r²SCAN supercell at one k-point, searched from several starting structures in PBEsol, corrected for its size, and set against HSE06's band edges", "program": "VASP 6.6.1, with our DFT code for the band edges and the permittivity, and pydefect 0.10.1 for the correction", "known_error": "Twenty-four acceptors' levels were 0.26 eV from measured ones on average, and mostly too deep; formation energies were 0.5 eV off for Schottky and Frenkel pairs, nearly all in halides, and a like calculation of neutral oxygen vacancies was 0.8 eV off."}, "notes": ["The remaining notes are on the crystal's structure and ground state.", "The gap in r²SCAN is typically 20 to 30% too narrow, by our tests."], "caution": "Some of these results are doubtful; see the notes after them.", "values": {"host_band_gap_eV": 4.13, "stable_charges": [0, -1], "transition_levels": [{"charges": "0/-1", "above_valence_band_eV": 1.0, "below_conduction_band_eV": 3.13}], "formation_energy_with_fermi_level_at_valence_band_top_eV": {"0": 1.39, "-1": 2.4}, "formation_energy_with_fermi_level_in_mid_gap_eV": 0.33, "growth_for_these_energies": {"favours_the_defect": "most", "chemical_potentials_from_elements_at_0_K_eV": {"Al": -2.23, "Si": -1.83}, "in_equilibrium_with": ["N₂ gas at 1000 K and 1 bar", "solid BaSiN₂ from the Materials Project", "solid AlN from the Materials Project"]}, "unpaired_electrons": {"0": 1, "-1": 0}, "capture_of_a_carrier": {"charge_before": 0, "captures": "electron", "zero_phonon_line_eV": 3.13, "relaxation_energy_eV": 0.76, "mean_phonon_energy_meV": 70, "huang_rhys_factor": 10.8, "classical_barrier_to_nonradiative_capture_eV": 1.84, "emission_peak_if_radiative_eV": 2.36, "emission_width_at_300_K_eV": 0.58}}, "structure": {"cell": {"a": 5.784, "b": 6.968, "c": 9.387}, "sites": [["Ba", "2a", 0, 0.1201, 0], ["Ba", "2a", 0, 0.1442, 0.3676], ["Si", "2a", 0, 0.5804, 0.9072], ["Si", "2a", 0, 0.6001, 0.4712], ["Si", "2a", 0, 0.9475, 0.6903], ["Si", "4b", 0.2493, 0.6639, 0.1887], ["N", "2a", 0, 0.4235, 0.6031], ["N", "2a", 0, 0.5818, 0.0973], ["N", "2a", 0, 0.8014, 0.8386], ["N", "2a", 0, 0.8242, 0.5327], ["N", "4b", 0.2383, 0.0947, 0.6982], ["N", "4b", 0.2469, 0.554, 0.3611]], "relaxed_in": "r²SCAN", "starting_structure": "a calculated one from the Materials Project"}, "ground_state": {"method": "r²SCAN", "program": "our DFT code", "energy_above_hull_meV_per_atom": 0, "magnetic_order": "none"}, "notes_on_the_results": {"notes": ["Charges from +1 to −1 were calculated, in a supercell of 120 atoms whose images lie 11.7 Å apart. There, at one mean-value k-point, away from Γ, VASP relaxed eleven defect structures with PBEsol, and then, with r²SCAN, the best at each charge that the defect held. A relaxation stops, often at its first step in the second functional, once it is predicted to gain under 4 meV more in the first or 8 meV in the second, and that gain is counted. One that runs out of steps may have up to 50 meV left. The size correction (after Kumagai and Oba) uses a static permittivity of 10.2 to 12.2 by axis. Of three sites it is on the one that is lowest at a charge of −1, by 0.05 and 1.11 eV in PBEsol. Its other charges were started only there, and on another site its levels may differ. Of the four sites that Si has, only three were calculated.", "Aligned by the mean electrostatic potential, HSE06's valence-band top lies 0.63 eV below r²SCAN's, and its conduction-band bottom 0.23 eV above r²SCAN's, whose gap is 3.27 eV with the supercell's settings. Unless it is said below, a deep level stays put while those edges move, so its depth changes by that edge's shift.", "At a charge of −1, it has 4 N at 1.80 to 1.89 Å, where Si had 4 N at 1.69 to 1.79 Å. At a charge of 0, with one unpaired electron and 79% of the atoms' spin on two N, it has 4 N at 1.83 to 1.87 Å, where Si had 4 N at 1.69 to 1.79 Å.", "At a charge of 0 the defect can capture an electron from the conduction-band bottom, which frees 3.13 eV. The atoms then move, by 1.6 amu^½ Å in mass-weighted distance, and give 0.76 eV to phonons, so the emission peaks at 2.36 eV. Of that relaxation, 0.20 eV is the correction for the cell's size, mostly for the ions' polarisation beyond it. The motion and its forces are only those within the cell. By the forces that set off that motion, the phonons' mean energy is 70 meV, and so the Huang–Rhys factor is 11. That makes the band 0.54 eV wide at half its height in the cold, and 0.58 eV at 300 K. The two states' parabolas cross 1.8 eV up, which is the classical barrier to capture without light. Any error in HSE06's gap passes into these energies. Stiff modes rule the phonons' mean energy, so the Huang–Rhys factor is a lower bound. In our tests in GaN, this method's emission peaks were 0.15 to 0.9 eV too low.", "With the Fermi level at the valence-band top, the formation energy is 3.05 eV at a charge of +1. By these runs that charge is never stable, and in a larger cell the defect may not keep it.", "N₂ is taken as no richer than at 1000 K and 1 bar, and all else is at 0 K. With the Fermi level less than 1.73 eV below the conduction-band bottom its energy is below zero, so it would form until it had pushed the Fermi level back.", "Only the nearest neighbours are listed, so longer bonds may be left out. HSE06 often makes so wide a gap too narrow, by a few tenths of an eV or, in the widest, by over 2 eV, so levels may lie further from one edge or both than is given, and one just inside the true gap may be missed. The edges' error also passes into the formation energies of charged states, and of those with a shallow or localised carrier."]}, "run_times": {"this_property": ["Our DFT code, r²SCAN single point (30 atoms, 24 k-points): 14 s on 4 vCPUs (AMD EPYC).", "Our DFT code, HSE06 single point with band energies (30 atoms, 18 k-points, bands at 2 k-points): 1.9 min on 16 vCPUs (AMD EPYC).", "Our DFT code, r²SCAN single point with band energies (30 atoms, 75 k-points, bands at 4 k-points): 9 s on 16 vCPUs (AMD EPYC).", "Our DFT code, r²SCAN DFPT Γ-point phonons, permittivity and Born charges with their ground state (30 atoms, 24 k-points, further k-points of its own for the field's response): 82 s on 16 vCPUs (AMD EPYC).", "pydefect, finite-size charge corrections, 12 runs: 2 to 3 s each on 4 vCPUs, summing to 32 s.", "Its runs, timed or not, include those on the perfect crystal, and any on an element, but not those behind its hull of competing phases."]}}